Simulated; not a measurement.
{"formula": "Sc5Si2Sb", "space_group": "I4/mcm", "property": "electric field gradients and quadrupole couplings", "method": {"name": "r²SCAN", "program": "dft", "known_error": "In our tests on 74 crystals, none a known magnet or with a U, 83 quadrupole couplings lay typically 10% from the measured ones, but small ones can be far off, and in four salts with nearly degenerate d orbitals Fe's Mössbauer splittings were mostly 1.6 to 3 times too large."}, "notes": ["The gradients are for atoms at rest. Vzz is the tensor's principal value of largest size. A coupling is the size of eQVzz/h, for the isotope's tabulated quadrupole moment Q (Stone, IAEA, INDC(NDS)-0833, 2021). A site's number counts its element's sites in the structure's order.", "Spin–orbit coupling is left out, which can move the gradients at and beside Sb. In our tests it moved some heavy elements' by next to nothing, and Bi's in Bi₂Se₃ by over half.", "The gradients are those of the magnetic state, whose order, uneven filling of the orbitals or slight distortion can give a site a gradient or an asymmetry that the structure's symmetry forbids. Where it makes a site's atoms differ, the largest is given. An NQR line leaves out the hyperfine field of that order, which would split it.", "The remaining notes are on the crystal's structure and ground state.", "r²SCAN can give a metal moments that are too large, or that the real one lacks, and can choose the wrong order."], "caution": "Some of these results are doubtful; see the notes after them.", "structure": {"cell": {"a": 7.158, "c": 12.962}, "sites": [["Sc", "4c", 0, 0, 0], ["Sc", "16l", 0.1647, 0.6647, 0.1408], ["Si", "8h", 0.3685, 0.8685, 0], ["Sb", "4a", 0, 0, 0.25]], "relaxed_in": "r²SCAN", "starting_structure": "a calculated one from the Alexandria database"}, "values": {"sites": {"Sc1": {"Vzz_1e21_V_per_m2": 5.81, "asymmetry": 0.0, "isotope": "45Sc", "quadrupole_coupling_size_MHz": 30.9, "highest_NQR_line_MHz": 6.62}, "Sc2": {"Vzz_1e21_V_per_m2": 1.28, "asymmetry": 0.41, "isotope": "45Sc", "quadrupole_coupling_size_MHz": 6.79, "highest_NQR_line_MHz": 1.43}, "Si": {"Vzz_1e21_V_per_m2": 2.8, "asymmetry": 0.23}, "Sb": {"Vzz_1e21_V_per_m2": 5.41, "asymmetry": 0.0, "Vzz_axis": "along c (towards a neighbouring Sc)", "isotope": "121Sb", "quadrupole_coupling_size_MHz": 71.0, "highest_NQR_line_MHz": 21.3}}}, "ground_state": {"method": "r²SCAN", "program": "dft", "energy_above_hull_meV_per_atom": 23, "magnetic_order": "ferromagnetic"}, "notes_on_the_results": {"notes": ["By Löwdin's projections, Sb's p orbital along the axis of Vzz holds 1.34 electrons, and the two across it 1.37 each on average. These counts move charge from anions to cations, so they compare only between sites with like neighbours, and to about 0.03 electron. In our tests an imbalance of under 0.2 electron followed the gradient poorly.", "At Sc1, Sc2 and Si, a coarser mesh of k-points may change the gradient by up to a quarter, or by 0.04 × 10²¹ V/m² where it is small."]}, "run_times": {"this_property": ["r²SCAN single point with electric field gradients, 2 runs (16 atoms, spin-polarised): 27 s (245 k-points) and 47 s (600 k-points) on 16 vCPUs (AMD EPYC).", "r²SCAN single point (16 atoms, 256 k-points, spin-polarised): 36 s on 16 vCPUs (AMD EPYC).", "Together these used 29 vCPU-minutes."]}}